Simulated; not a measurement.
{"formula": "Ba2Ga2Sn3", "space_group": "C2/m", "property": "optical response and colour of a metal", "method": {"name": "r²SCAN", "program": "dft", "known_error": "In our tests on 21 metals, its reflectance near 633 nm missed the measured one by 4 percentage points in the median, but by 19 to 28 in copper, TiN and AuAl₂, and in an earlier test by 38 in VN."}, "notes": ["The spectrum is that of independent particles, without local fields or spin–orbit coupling. The free electrons' damping isn't calculated, but taken as 0.1 eV. The transitions between bands are smeared by 0.1 eV, and their lifetimes, which would smooth peaks and dips, are left out.", "A reflectance is a flat surface's at normal incidence, and the colour is that of its mirror reflection in daylight. They and ε are means over polarisations. The film is free-standing and has that mean ε, and the sunlight is AM1.5G. The sphere is far smaller than the wavelength, and a value for a range is a mean over photon energy. The dip is the lowest clear local minimum from 390 to 750 nm, and its place is only rough.", "The lowest plasmon is taken as the first energy at which ε₁ rises through zero with an ε₂ under 2, or under 5 if that zero is sharp. The strongest peak of energy loss can lie far higher. Over 8 eV ε₁ often grazes zero, so the plasmon can be many eV wide, and another zero could have counted. Its energy hasn't been tested against measurement."], "values": {"unscreened_plasma_energy_of_free_electrons_eV": 2.56, "least_unscreened_plasma_energy_over_polarisations_eV": 1.59, "polarisation_of_plasmon_and_onset": "in the direction in which the crystal conducts best", "lowest_plasmon_eV": 11.07, "interband_onset_eV": null, "reflectance_percent": {"450 nm": 54, "550 nm": 57, "633 nm": 53, "650 nm": 52}, "permittivity_at_633_nm": {"ε1": 7.6, "ε2": 25}, "dip_in_reflectance": {"wavelength_nm": 410, "reflectance_percent": 52}, "interband_ε2": {"0.5 eV": 22, "0.75 eV": 24, "1 eV": 22, "1.25 eV": 25, "1.5 eV": 23, "2 eV": 25, "3 eV": 14, "5 eV": 6.2}, "colour_CIELAB": {"L*": 80, "a*": -4, "b*": 2, "C*": 4}, "sunlight_absorbed_by_an_opaque_piece_percent": 47, "daylight_through_a_10_nm_film_percent": 18, "width_of_hyperbolic_range_eV": 0.0, "absorption_of_a_small_sphere_in_water_um2_per_um3": {"400 to 700 nm": 13, "700 to 1350 nm": 3.9}, "mean_interband_ε2_from_800_to_2500_nm": 23}, "structure": {"cell": {"a": 13.404, "b": 4.518, "c": 7.245, "beta": 96.36}, "sites": [["Ba", "4i", 0.349, 0, 0.2701], ["Ga", "4i", 0.0627, 0, 0.3794], ["Sn", "2a", 0, 0, 0], ["Sn", "4i", 0.3591, 0, 0.774]], "relaxed_in": "r²SCAN", "starting_structure": "a calculated one from the Alexandria database"}, "ground_state": {"method": "r²SCAN", "program": "dft", "energy_above_hull_meV_per_atom": 64, "magnetic_order": "none"}, "notes_on_the_results": {"notes": ["The free electrons' plasma energy is 2.56 eV (3.2 along b, 2.6 nearly perpendicular to the ab plane and 1.6 at 6° from a). The plasmon is given for light polarised in the direction in which the crystal conducts best. That polarisation's ε₁ first rises through zero at 0.50 eV, but with an ε₂ of 38 that is too damped to count as a plasmon. The lowest zero that is sharp, or has little loss, is the plasmon at 11.07 eV.", "Up to 8 eV, the mean ε₂ of the transitions between bands has a local peak of 26 at 2.1 eV. For light polarised in the direction in which the crystal conducts best, the ε₂ of the transitions between bands is already over 1 at 0.3 eV, the lowest energy that is looked at, so no onset is given. A clear window, in which it stays under 1 just above the plasmon, is looked for only where the plasmon lies under 5 eV.", "At 633 nm, by axis, ε is 4.7 + 25i at 29° from c, 5.8 + 34i along b and 12 + 15i at 22° from a. Depending on the polarisation, the reflectance runs from 44 to 60%, a contrast of 16 points.", "The absorption of a small sphere of it in water has no strong, clear peak between 0.5 and 5 eV, but rises to 91 μm² per μm³ by 5 eV. The sphere's plasmon needs ε₁ near −3.5 and a small ε₂.", "From 2.09 eV to 3.41 eV, ε₁ is negative for one polarisation and positive for another, and that is the widest of several such stretches. But to count as hyperbolic it has to be larger in size than ε₂ in both, and no such range is 0.05 eV wide. Within that stretch it comes nearest at 2.40 eV, where ε is −8.5 + 18i at 22° from c and 8.5 + 16i at 15° from a."]}, "run_times": {"this_property": ["r²SCAN single point with independent-particle optics (7 atoms, 288 k-points, 144-point k-mesh for the optics, 114 bands, k·p interpolation between the k-points): 89 s on 4 vCPUs (AMD EPYC)."]}}